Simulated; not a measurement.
{"film": "amorphous In–Ga–Zn oxide (In:Ga:Zn = 2:3:1)", "defect": "an oxygen vacancy", "method": "Plane-wave PAW DFT in VASP 6.6.1, with the potentials In_d, Ga_d_GW, Zn, O and H, at 450 eV, in a periodic amorphous cell of about 72 metal atoms, made self-consistent at the one k-point (¼, ¼, ¼). Each run begins with a rough one in PBEsol, which in a charged cell gives a BRMIX warning, as it starts from neutral atoms. Every run is a single point at a structure that r²SCAN relaxed in our DFT code, in a cell that a learned potential had quenched. A defect's structure is a minimum from a search about one site. It needn't be the lowest there, nor its charge the stable one. The cell has one defect for about 100 O, and a uniform background cancels any charge. Its O are matched to the perfect film's by the least movement, which also names any vacant site, and a distance from the defect is from the nearest of that site and its H. r²SCAN and LAK are meta-GGAs, and HSE06 is a screened hybrid. A hyperfine coupling, as ESR or ENDOR sees it, is between the cell's one unpaired electron and a nucleus, with the atoms at rest, scalar relativity and no spin–orbit coupling. It has an isotropic (Fermi contact) part and a dipolar one, and its principal values include both. The core's polarisation is included for O, and left out for the metals. The nuclear g-factors are 5.586 for ¹H, −0.758 for ¹⁷O, 1.231 for ¹¹⁵In, 1.344 for ⁶⁹Ga and 0.350 for ⁶⁷Zn, from PySCF's table. An atom's spin is that within its own sphere, so the atoms' spins add up to less than one, and H's small sphere holds only about 37% of a neutral H atom's. The spread is the share of the atoms over which the spin lies, by the participation ratio of their spins' sizes. The pattern's standard deviation is that in field of all the ESR lines together, resolved splittings included, from the couplings of all the cell's In, Ga and H, taken as those isotopes, over all directions, at a g of 2 and in a much greater field. It isn't one line's width, and where one nucleus gives most of it, ESR may see separate lines. In, Ga and Zn count as bonded to O within 2.65, 2.35 and 2.5 Å, and to H within 2.45, 2.2 and 2.25, and H to O within 1.3.", "film's_making": "The film is modelled by 8 cubic, periodic and stoichiometric cells of 174 atoms, with no surface and no hydrogen of their own. A learned potential cooled each from a melt, at 10 K/ps from 1,900 to 700 K, at no pressure. r²SCAN relaxed the cells to zero pressure, though a cube keeps a shear stress of about 1 GPa, and aged them: it put a vacancy (neutral, and +2) or a proton at each O, or a hydride beside each metal atom, relaxed, undid that and relaxed again, and kept any form that was over 0.04 eV lower with no O–O or metal–metal bond. A wider search can still find lower ones. A sputtered or ALD film isn't made so, and its structure may differ.", "known_errors": "Such a form is almost never the stable one, and many sites have none. Of about 2,100, 99% lay over the mean of the two neighbouring charges in HSE06, and a neutral H atom by 1.7 to 3.2 eV. In eight small radicals in r²SCAN, each element's largest principal values were on average within 3% of those of PySCF with all electrons. In another, whose spin lies in a p orbital of O, r²SCAN's isotropic part there was 50% too large, and HSE06's 4%. At a Zn with spin in its d shell, the core's term that is left out can exceed the isotropic coupling. In six defects' cells in r²SCAN, four k-points moved the largest isotropic coupling by at most 3%, though in three the gap closed, so a larger cell, which wasn't tried, might not hold the electron so. LAK's and HSE06's values are at r²SCAN's structure, and would differ at their own. No second code has repeated a film.", "lab_check": "Against the largest principal values at ten nuclei, of interstitial Zn in ZnSe, H in CaF₂, muonium in MgO and the radicals ZnH, GaO and InO, HSE06's median miss was 5%, with eight within 30%, which passes our bars of 15% and three quarters. r²SCAN's was 5%, and LAK's 6%. But the only Ga and In among them, in GaO and InO, were 46 and 68% too small in HSE06, 30 and 44% in r²SCAN, and 10 and 12% in LAK. We found no measured coupling of a vacancy, or in a film.", "series": "Hyperfine couplings: oxygen vacancies in amorphous In–Ga–Zn oxide (In:Ga:Zn = 2:3:1)", "cell": {"name": "cell 7, site 124", "atoms_with_no_defect": "In24 Ga36 Zn12 O102", "side_Å": 12.98, "film's_density_g/cm³": 5.81}, "charge": "+1", "metals_about_the_vacant_site_in_the_perfect_film": "InGa2", "atoms_within_4_Å_of_the_defect_or_described_below,_by_their_numbers_in_this_cell,_xyz_in_Å": "the vacant site: 0.00 0.00 0.00; Ga 27: -0.48 1.78 0.11; In 19: 0.74 -0.65 1.60; O 131: 0.09 -0.29 -2.52; Ga 31: 0.18 -2.03 -1.91; O 126: 1.68 -2.16 -0.80; O 145: 0.21 2.46 -1.48; O 83: -2.30 1.75 0.12; O 148: -0.56 0.37 2.90; O 172: -0.42 -2.41 1.91; Ga 47: 1.13 1.35 -2.65; O 136: 2.44 0.97 1.82; O 86: -1.26 -2.78 -1.17; O 144: 0.00 3.08 1.30; O 161: 2.70 0.65 -1.94; O 168: -3.12 -1.39 0.27; Ga 24: 3.06 -1.10 -1.53; Zn 63: -3.71 0.42 0.32; O 111: 2.24 -1.54 2.75; Ga 53: -3.04 -2.15 -1.34; In 5: 1.92 3.00 2.10; Ga 37: -2.99 3.45 0.35", "electrons": "one more than O²⁻, OH⁻, H⁻ and H₂ need", "spin's_spread": {"r²SCAN": 0.047, "LAK": 0.048, "HSE06": 0.042}, "atom_with_the_most_spin_in_its_sphere": {"r²SCAN": "Ga 27", "LAK": "Ga 27", "HSE06": "Ga 27"}, "nuclei,_which_are_any_H_and_the_atoms_with_the_most_spin_or_contact_density": [{"nucleus": "⁶⁹Ga of atom 27", "neighbours": "O at 1.82, 1.83 and 1.86 Å; nearest metal Ga at 3.03 Å", "from_the_defect_Å": 1.84, "in_the_perfect_film": "O at 1.83, 1.84, 1.84 and 1.86 Å; nearest metal Ga at 3.02 Å", "moved_from_there_Å": 0.18, "spin_in_s,_p_and_d": {"r²SCAN": "0.058 0.083 0.009", "LAK": "0.058 0.081 0.008", "HSE06": "0.058 0.085 0.010"}, "isotropic_coupling_MHz": {"r²SCAN": 1088, "LAK": 1106, "HSE06": 1069}, "principal_values_MHz": {"r²SCAN": [1031, 1033, 1200], "LAK": [1046, 1047, 1226], "HSE06": [1012, 1013, 1183]}}, {"nucleus": "¹¹⁵In of atom 19", "neighbours": "O at 2.09, 2.11, 2.13 and 2.36 Å; nearest metal Ga at 3.09 Å", "from_the_defect_Å": 1.88, "in_the_perfect_film": "O at 2.07, 2.07, 2.09, 2.11 and 2.33 Å; nearest metal Ga at 3.26 Å", "moved_from_there_Å": 0.19, "spin_in_s,_p_and_d": {"r²SCAN": "0.065 0.058 0.007", "LAK": "0.068 0.063 0.005", "HSE06": "0.075 0.060 0.008"}, "isotropic_coupling_MHz": {"r²SCAN": 1919, "LAK": 1817, "HSE06": 2078}, "principal_values_MHz": {"r²SCAN": [1854, 1858, 2046], "LAK": [1748, 1752, 1950], "HSE06": [2007, 2011, 2216]}}, {"nucleus": "¹⁷O of atom 148", "neighbours_(and_how_many_O_each_metal_has)": "Ga at 1.86 Å (4 O), Zn at 1.93 Å (4 O), In at 2.11 Å (4 O)", "from_the_defect_Å": 2.98, "in_the_perfect_film": "Ga at 1.86 Å (4 O), Zn at 1.91 Å (4 O), In at 2.11 Å (5 O)", "moved_from_there_Å": 0.08, "spin_in_s,_p_and_d": {"r²SCAN": "0.006 0.061 0.000", "LAK": "0.006 0.061 0.000", "HSE06": "0.006 0.058 0.000"}, "isotropic_coupling_MHz": {"r²SCAN": -47.2, "LAK": -49.5, "HSE06": -48.7}, "principal_values_MHz": {"r²SCAN": [-34.9, -35.4, -71.4], "LAK": [-37.9, -38.4, -72.2], "HSE06": [-36.7, -37.2, -72.1]}}, {"nucleus": "¹⁷O of atom 136", "neighbours_(and_how_many_O_each_metal_has)": "In at 2.12 Å (5 O), In at 2.22 Å (5 O), In at 2.24 Å (6 O), In at 2.36 Å (4 O)", "from_the_defect_Å": 3.19, "in_the_perfect_film": "In at 2.11 Å (5 O), In at 2.22 Å (6 O), In at 2.28 Å (6 O), In at 2.33 Å (5 O)", "moved_from_there_Å": 0.07, "spin_in_s,_p_and_d": {"r²SCAN": "0.005 0.060 0.000", "LAK": "0.005 0.062 0.000", "HSE06": "0.005 0.057 0.000"}, "isotropic_coupling_MHz": {"r²SCAN": -43.0, "LAK": -45.8, "HSE06": -43.8}, "principal_values_MHz": {"r²SCAN": [-31.5, -31.7, -65.8], "LAK": [-34.7, -34.9, -67.8], "HSE06": [-32.5, -32.8, -66.2]}}, {"nucleus": "⁶⁹Ga of atom 37", "neighbours": "O at 1.83, 1.83, 1.84 and 1.86 Å; nearest metal Ga at 2.84 Å", "from_the_defect_Å": 4.58, "in_the_perfect_film": "O at 1.81, 1.82, 1.85 and 1.85 Å; nearest metal Ga at 2.95 Å", "moved_from_there_Å": 0.09, "spin_in_s,_p_and_d": {"r²SCAN": "0.002 0.001 0.001", "LAK": "0.002 0.002 0.001", "HSE06": "0.001 0.001 0.001"}, "isotropic_coupling_MHz": {"r²SCAN": 29.9, "LAK": 28.6, "HSE06": 25.3}, "principal_values_MHz": {"r²SCAN": [28.1, 28.7, 32.9], "LAK": [26.5, 27.1, 32.1], "HSE06": [23.6, 24.1, 28.1]}}, {"nucleus": "¹¹⁵In of atom 5", "neighbours": "O at 2.08, 2.09, 2.12, 2.14 and 2.24 Å; nearest metal Zn at 3.12 Å", "from_the_defect_Å": 4.13, "in_the_perfect_film": "O at 2.10, 2.11, 2.12, 2.12 and 2.20 Å; nearest metal Zn at 3.13 Å", "moved_from_there_Å": 0.09, "spin_in_s,_p_and_d": {"r²SCAN": "-0.001 -0.001 0.001", "LAK": "-0.001 -0.002 0.000", "HSE06": "-0.001 -0.001 0.000"}, "isotropic_coupling_MHz": {"r²SCAN": -31.2, "LAK": -34.1, "HSE06": -26.6}, "principal_values_MHz": {"r²SCAN": [-30.8, -31.2, -31.6], "LAK": [-33.7, -34.1, -34.5], "HSE06": [-26.1, -26.7, -27.1]}}], "ESR_pattern's_standard_deviation_mT": {"whole": {"r²SCAN": 201.9, "LAK": 191.9, "HSE06": 217.7}, "without_the_nucleus_that_adds_most": {"r²SCAN": 43.8, "LAK": 44.5, "HSE06": 43.0}}, "run_times": ["r²SCAN single point with spin, and hyperfine couplings, in VASP (173 atoms): 3,068 s on 16 vCPUs (AMD EPYC).", "LAK single point with spin, and hyperfine couplings, in VASP (173 atoms): 2,077 s on 16 vCPUs (AMD EPYC).", "HSE06 single point with spin, and hyperfine couplings, in VASP (173 atoms): 3,928 s on 32 vCPUs (AMD EPYC)."]}